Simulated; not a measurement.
{"formula": "KAgHfTe2Se", "space_group": "P2_1/m", "property": "point defect", "of": {"defect": "Ag vacancy"}, "method": {"name": "r²SCAN+rVV10 supercell at one k-point, searched from several starting structures in PBEsol, corrected for its size, and set against HSE06's band edges", "program": "VASP 6.6.1, with our DFT code for the band edges and the permittivity, and pydefect 0.10.1 for the correction"}, "notes": ["Charges from +1 to −1 were calculated, in a supercell of 48 atoms whose images lie 10.9 Å apart. There, at one mean-value k-point, away from Γ, VASP relaxed eight defect structures with PBEsol, and then, with r²SCAN+rVV10, the best at each charge that the defect held. A relaxation stops, often at its first step in the second functional, once it is predicted to gain under 4 meV more in the first or 8 meV in the second, and that gain is counted. One that runs out of steps may have up to 50 meV left. The size correction (after Kumagai and Oba) uses a static permittivity of 9 to 25 by axis, from our DFT code's perturbation theory with r²SCAN. That functional gives this crystal a direct gap of only 0.35 eV, so the permittivity is a rough one, from a coarse k-mesh that avoids the points of high symmetry.", "The remaining notes are on the crystal's structure and ground state.", "r²SCAN+rVV10 puts Cu's and Ag's filled d levels too high, so such a compound's gap is typically 0.6 to 1.1 eV too narrow, and can close."], "structure": {"cell": {"a": 8.557, "b": 4.096, "c": 10.297, "beta": 109.94}, "sites": [["K", "2e", 0.2404, 0.25, 0.2254], ["Ag", "2e", 0.4261, 0.25, 0.8989], ["Hf", "2e", 0.8219, 0.25, 0.3454], ["Te", "2e", 0.4067, 0.25, 0.6268], ["Te", "2e", 0.7803, 0.25, 0.0597], ["Se", "2e", 0.9594, 0.25, 0.627]], "relaxed_in": "r²SCAN+rVV10", "starting_structure": "a calculated one from the Open Quantum Materials Database"}, "values": {"host_band_gap_eV": 0.62, "stable_charges": [0, -1], "transition_levels": [{"charges": "0/-1", "above_valence_band_eV": 0.03, "below_conduction_band_eV": 0.59, "kind": "shallow acceptor"}], "formation_energy_with_fermi_level_at_valence_band_top_eV": {"+1": 0.53, "0": 0.29, "-1": 0.32}, "formation_energy_with_fermi_level_in_mid_gap_eV": 0.01, "growth_for_these_energies": {"favours_the_defect": "most", "chemical_potentials_from_elements_at_0_K_eV": {"Ag": -0.38}, "in_equilibrium_with": ["solid HfSe₂ from the Materials Project", "solid HfTe₂ from the Materials Project", "solid K₂Te₃ from the Materials Project", "solid K₂HfTe₃ from OQMD"]}, "opposite_growth": {"chemical_potentials_from_elements_at_0_K_eV": {"Ag": 0.0}, "in_equilibrium_with": ["elemental Ag"], "adds_to_formation_energy_eV": 0.38}}, "ground_state": {"method": "r²SCAN+rVV10", "program": "our DFT code", "energy_above_hull_meV_per_atom": 0, "magnetic_order": "none"}, "notes_on_the_results": {"notes": ["Aligned by the mean electrostatic potential, HSE06's valence-band top lies 0.20 eV below r²SCAN+rVV10's, and its conduction-band bottom 0.16 eV above r²SCAN+rVV10's, whose gap is 0.27 eV with the supercell's settings. These values leave out spin–orbit coupling, which narrows the ground state's gap by 0.04 eV. Unless it is said below, a deep level stays put while those edges move, so its depth changes by that edge's shift.", "The level (0/−1) is shallow: no deeper state of its hole was found by a search that began in PBEsol, and a hydrogen-like model with a calculated band mass of 0.44 free-electron masses binds it by roughly 0.028 eV. No positive state was found to be stable in the gap (though the crossing (+1/−1) lies only 0.10 eV inside the valence band).", "At a charge of −1, its 4 nearest Te (at first 2.75 to 2.92 Å away) move about 0.1 Å inwards, and its 2 nearest Ag (at first 2.89 Å away) move about 0.05 Å inwards.", "At a charge of +1 it or the atoms near it can rearrange, but the best such structure that was found misses being stable by 0.24 eV where it comes nearest: its 4 nearest Te (at first 2.75 to 2.92 Å away) move by up to 0.5 Å inwards, and its 2 nearest Ag (at first 2.89 Å away) move about 0.1 Å inwards, and two Te have formed a bond of 2.99 Å.", "With the Fermi level less than 0.30 eV below the conduction-band bottom its energy is below zero, so it would form until it had pushed the Fermi level back."], "on_the_method": {"known_error": "This sort of defect wasn't checked systematically, but donors' levels deeper than 0.1 eV were 0.4 eV from measured ones on average, and anion vacancies' 0.6 eV; formation energies were 0.5 eV off for Schottky and Frenkel pairs, nearly all in halides, and a like calculation of neutral oxygen vacancies was 0.8 eV off."}}, "run_times": {"this_property": ["Our DFT code, r²SCAN single point, 2 runs (12 atoms): 18 s (32 k-points) and 43 s (120 k-points) on 4 vCPUs (Intel Xeon).", "Our DFT code, r²SCAN single point with band energies, 2 runs (12 atoms, 72 k-points): 15 s (bands at 120 k-points) and 21 s (bands at 37 k-points) on 16 vCPUs.", "Our DFT code, r²SCAN single point with band energies (12 atoms, 70 k-points, bands at 4 k-points): 27 s on 4 vCPUs (Intel Xeon).", "Our DFT code, HSE06 single point with band energies, 2 runs (12 atoms, 48 k-points): 6.0 min (bands at 3 k-points) and 6.5 min (bands at 5 k-points) on 16 vCPUs (Intel Xeon).", "Our DFT code, HSE06 single point (12 atoms, 48 k-points): 2.9 min on 16 vCPUs (Intel Xeon).", "Our DFT code, r²SCAN DFPT permittivity and Born charges with their ground state (12 atoms, 30 k-points): 5.8 min on 16 vCPUs (Intel Xeon).", "Our DFT code, r²SCAN DFPT Γ-point phonons with their ground state (12 atoms, 30 k-points): 23 min on 16 vCPUs (Intel Xeon).", "pydefect, finite-size charge corrections, 8 runs: 2 to 3 s each on 4 vCPUs, summing to 17 s.", "Its runs, timed or not, include those on the perfect crystal, and any on an element, but not those behind its hull of competing phases."]}}